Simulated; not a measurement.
{"formula": "Y2Ni", "space_group": "C2/m", "property": "plasma frequency and Fermi velocity", "method": {"name": "r²SCAN", "program": "The DFT code and BoltzTraP2 26.3.1", "known_error": "In our tests on 28 metals, its plasma frequencies missed the measured ones by 13% in the median and were mostly too high, most of all in the magnets Fe and FeSn, at 1.7 and 2.6 times the measured."}, "notes": ["BoltzTraP2 interpolated the bands from 384 irreducible k-points. The sums over the Fermi surface are at 300 K, without spin–orbit coupling. The plasma frequency is Drude's, unscreened. All electrons are taken to have one mean free path λ, which isn't calculated. Correlations that make electrons heavier are left out.", "These are the figures of the magnetic order that is given, and can change much with that order."], "caution": "The crystal's structure or ground state is in some doubt; see the notes after the results.", "structure": {"cell": {"a": 12.469, "b": 3.65, "c": 7.994, "beta": 125.99}, "sites": [["Y", "4i", 0.0872, 0, 0.3921], ["Y", "4i", 0.3331, 0, 0.926], ["Ni", "4i", 0.3782, 0, 0.3152]], "relaxed_in": "r²SCAN", "starting_structure": "a calculated one from the Alexandria database"}, "values": {"plasma_frequency_eV": 2.61, "rms_fermi_velocity_1e5_m_per_s": 2.74, "resistivity_times_mean_free_path_1e-16_ohm_m2": 21.6, "lowest_plasma_frequency_eV": 1.88, "highest_plasma_frequency_eV": 3.1, "resistivity_times_mean_free_path_along_best_axis_1e-16_ohm_m2": 16.0, "resistivity_times_mean_free_path_along_worst_axis_1e-16_ohm_m2": 37.1, "spin_polarisation_of_current_percent": 8}, "ground_state": {"method": "r²SCAN", "program": "dft", "energy_above_hull_meV_per_atom": 6, "magnetic_order": "ferromagnetic", "kind_of_order_is_decided_in_this_method": false}, "notes_on_the_results": {"notes": ["The plasma frequency is 3.10 eV along b, 2.71 at 9° from the normal to the bc plane and 1.88 at 9° from c, with a root mean square of 2.61.", "The resistivity times λ is 16.0 × 10⁻¹⁶ Ω m² along b, 20.2 at 10° from the normal to the bc plane and 37.1 at 10° from c, with a harmonic mean of 21.6.", "The mean plasma frequency is 1.92 eV for the majority spin and 1.77 eV for the minority spin, which add in squares. In these sums the two spins have 0.55 and 0.30 states per eV and atom, with root-mean-square velocities of 2.51 and 3.12 × 10⁵ m/s. With one relaxation time, the current's spin polarisation is 8%, in favour of the majority spin.", "The remaining notes are on the crystal's structure and ground state.", "Only estimates put some other structures of this formula higher, so one may still be lower. They rest partly on a stored DFT result in the DFT code's r²SCAN, and partly on a structure that a learned potential relaxed, and DFT didn't.", "The magnetic order is undecided, since a rougher run with opposed spins, which are slight within the atomic spheres, ended near or below parallel spins and wasn't followed up. DFT often gives a metal weak moments that the real one lacks, so this one's may not be real."]}, "run_times": {"this_property": ["r²SCAN single point with band energies, 3 runs (6 atoms, 640 k-points, spin-polarised): from 27 s (bands at 148 k-points) to 33 s (bands at 384 k-points) on 16 vCPUs (AMD EPYC), summing to 90 s.", "BoltzTraP2, band interpolation and Boltzmann transport, 2 runs (6 atoms): 4 s (9 bands, 148 irreducible k-points) and 5 s (10 bands, 384 irreducible k-points) on 4 vCPUs (Intel Xeon).", "Together these used 25 vCPU-minutes."]}}